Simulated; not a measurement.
{"formula": "Zr4Ni2N", "space_group": "Fd-3m", "property": "optical response and colour of a metal", "method": {"name": "r²SCAN", "program": "dft", "known_error": "In our tests on 21 metals, its reflectance near 633 nm missed the measured one by 4 percentage points in the median, but by 19 to 28 in copper, TiN and AuAl₂, and in an earlier test by 38 in VN."}, "notes": ["The spectrum is that of independent particles, without local fields or spin–orbit coupling. The free electrons' damping isn't calculated, but taken as 0.1 eV. The transitions between bands are smeared by 0.1 eV, and their lifetimes, which would smooth peaks and dips, are left out.", "A reflectance is a flat surface's at normal incidence, and the colour is that of its mirror reflection in daylight. They and ε are means over polarisations. The film is free-standing and has that mean ε, and the sunlight is AM1.5G. The sphere is far smaller than the wavelength, and a value for a range is a mean over photon energy. The dip is the lowest clear local minimum from 390 to 750 nm, and its place is only rough.", "The lowest plasmon is taken as the first energy at which ε₁ rises through zero with an ε₂ under 2, or under 5 if that zero is sharp. The strongest peak of energy loss can lie far higher. Over 8 eV ε₁ often grazes zero, so the plasmon can be many eV wide, and another zero could have counted. Its energy hasn't been tested against measurement."], "values": {"unscreened_plasma_energy_of_free_electrons_eV": 1.9, "lowest_plasmon_eV": 16.15, "interband_onset_eV": null, "reflectance_percent": {"450 nm": 50, "550 nm": 46, "633 nm": 48, "650 nm": 48}, "permittivity_at_633_nm": {"ε1": 4.4, "ε2": 17}, "dip_in_reflectance": {"wavelength_nm": 550, "reflectance_percent": 45}, "interband_ε2": {"0.5 eV": 62, "0.75 eV": 47, "1 eV": 34, "1.25 eV": 27, "1.5 eV": 22, "2 eV": 17, "3 eV": 17, "5 eV": 9.0}, "colour_CIELAB": {"L*": 74, "a*": 1, "b*": -4, "C*": 4}, "sunlight_absorbed_by_an_opaque_piece_percent": 47, "daylight_through_a_10_nm_film_percent": 26, "absorption_of_a_small_sphere_in_water_um2_per_um3": {"400 to 700 nm": 12, "700 to 1350 nm": 5.6}, "mean_interband_ε2_from_800_to_2500_nm": 37}, "structure": {"origin_choice": 2, "cell": {"a": 12.185}, "sites": [["Zr", "16c", 0, 0, 0], ["Zr", "48f", 0.4415, 0.125, 0.125], ["Ni", "32e", 0.2163, 0.2163, 0.2163], ["N", "16d", 0.5, 0.5, 0.5]], "relaxed_in": "r²SCAN", "starting_structure": "a calculated one from the Materials Project"}, "ground_state": {"method": "r²SCAN", "program": "dft", "energy_above_hull_meV_per_atom": 37, "magnetic_order": "none"}, "notes_on_the_results": {"notes": ["The mean ε₁ first rises through zero at 0.38 eV, but with an ε₂ of 78 that is too damped to count as a plasmon. The lowest zero that is sharp, or has little loss, is the plasmon at 16.15 eV.", "The mean ε₂ of the transitions between bands is already over 1 at 0.3 eV, the lowest energy that is looked at, so no onset is given. A clear window, in which it stays under 1 just above the plasmon, is looked for only where the plasmon lies under 5 eV.", "The absorption of a small sphere of it in water has no strong, clear peak between 0.5 and 5 eV, but rises to 56 μm² per μm³ by 5 eV. The sphere's plasmon needs ε₁ near −3.5 and a small ε₂."]}, "run_times": {"this_property": ["r²SCAN single point with independent-particle optics (28 atoms, 5×5×5 k-mesh, 255 empty bands): 20 min on 16 vCPUs (AMD EPYC)."]}}